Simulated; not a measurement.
{"material": "amorphous SiO₂/largely crystalline HfO₂ with an oxide layer of 75% P and 25% Po", "family": "dipole layers between amorphous silica and largely crystalline hafnia", "design": {"dopant": "P", "codopant": "Po", "share": 25}, "added_cations_1e14_per_cm2": {"P": 5.44, "Po": 1.81}, "method": "Learned potentials made this structure. NEP89 quenched the two films, and PET-MAD relaxed them, and then, with every mass set to 25 u, melted the middle of the stack at 5000 K, held it at 3200 K for 4.5 ps, cooled it to 1400 K in 9 ps and then to 100 K, and relaxed it. r²SCAN at 500 eV (PAW, Γ point, dipole correction) then relaxed it for up to 12 steps, towards 0.12 eV/Å. Atoms tagged 0 stayed where the potentials put them, and those tagged 2 moved as one body. The undoped stacks' and crystalline oxides' values were calculated beforehand in the DFT code, with the same PAW files. A threshold shift is the vacuum step of a blank, which is the same stack with a layer of HfO₂, less this stack's. In trials with P alone, no chain of bonds joined the silica to the hafnia in 3 of 16 cells. The shift of such a cell is that of two separate faces with the oxide between them, and not of a bonded gate stack.", "check_against_measurements": "This method missed its check: for six elements, differences between mean shifts were 0.32 V off, where 0.25 was allowed and predicting no change gives 0.44. That supports a large change's direction, and not its size. The other quantities are unchecked. No measured shift was compared for P. No measured shift was compared for Po.", "limits": "There is no silicon channel, gate metal or fixed charge, and the layer was put at the interface by hand. The potentials have no explicit long-range electrostatics. PET-MAD's energies favour large dipoles more than r²SCAN's do, so it probably exaggerates differences between layers. The slab's free faces can set its gap. The melt's height is fixed by an assumed volume for each oxide, which the added thickness mostly repeats.", "note": "This is one small glass. Its step scatters from glass to glass by 0.6 to 1.2 V, depending on the layer, so only the mean of many is a prediction. A state's shares are as the DFT code divides it among the atoms, and another division would give other shares.", "zero_of_the_shifts": "The blank only adds HfO₂ to HfO₂, which should shift nothing, yet its vacuum step lies 0.26 ± 0.05 V from that of the stack with no layer, for an unknown cause. So the zero of these shifts is unsure by about that much, and those from the blank were mostly more negative than the measured ones.", "threshold_shift_of_all_cells_V": {"mean": -1.216, "standard_error": 0.086, "cells": 121, "mean_from_the_stack_with_no_layer": -0.967}, "r2SCAN": {"vacuum_step_hafnia_less_silica_eV": 1.528, "slab_gap_eV": 0.772, "highest_filled_state_shares": {"Si": 0.0, "O": 0.94, "Hf": 0.02, "P": 0.04, "Po": 0.0}, "lowest_empty_state_shares": {"Si": 0.02, "O": 0.46, "Hf": 0.0, "P": 0.02, "Po": 0.5}, "threshold_shift_V": -2.924, "largest_force_left_eV_per_angstrom": 0.193, "dopants": {"P": {"effective_coordination_number": 3.89, "oxygen_bond_angstrom": 1.531, "share_of_its_oxygens_on_Si": 0.09, "share_of_its_oxygens_on_Hf": 0.7}, "Po": {"effective_coordination_number": 3.39, "oxygen_bond_angstrom": 2.042, "share_of_its_oxygens_on_Si": 0.38, "share_of_its_oxygens_on_Hf": 0.38}}, "Si_O_Si_bridges": 45, "oxygens_on_one_Si": 6, "O_O_bonds": 0}, "structure_from_the_learned_potentials": {"cell_angstrom": [10.5, 10.5, 30.0], "elements": "Si O O Si O O O O O O O O O O Si O O O O Si O Si O Si O O O Si O O Si O Si Si O O O O O Si O O Si Si Si Si Si O O O O O O Si Si O O O Si Si Si Si O O O O O O Si Si O O O O Hf O O Hf Hf O O Hf O O O O O Hf Hf O O Hf Hf O O Hf O O O O O Hf O O O Hf Hf Hf O O Hf O O O Hf O O O O O O O O Hf O Hf Hf Hf Hf O O O O O O O O Hf Hf Hf Hf O O O O O P O Po P O O O O O P Po O P O O O O O O P O P O O O", "tags": "100111110011010010000000101011011001100100010100000110010011110011111001221221222221111112221121211121212221121212221122112211212111221212221111111111111111111111111111111", "positions_angstrom": [[5.571, 5.564, 9.812], [6.033, 1.217, 6.232], [3.886, 8.082, 8.548], [3.163, 4.74, 11.82], [1.158, 1.58, 11.804], [0.296, 7.048, 11.659], [10.124, 0.554, 9.75], [2.317, 3.599, 15.817], [4.447, 2.524, 7.958], [1.002, 2.716, 5.195], [3.364, 3.186, 12.175], [8.023, 2.928, 11.918], [8.086, 0.843, 7.917], [1.649, 7.997, 9.77], [3.244, 1.565, 8.488], [6.092, 9.52, 7.764], [1.605, 4.808, 11.35], [9.304, 9.105, 7.966], [6.905, 5.936, 5.96], [1.547, 9.244, 5.799], [5.449, 5.414, 8.211], [9.769, 4.477, 8.427], [0.288, 3.91, 7.327], [2.596, 6.413, 5.922], [6.472, 1.024, 11.546], [10.462, 9.365, 5.52], [7.97, 9.596, 10.063], [6.982, 0.121, 6.934], [4.209, 5.233, 10.628], [6.827, 4.706, 10.391], [2.14, 1.703, 5.81], [9.234, 5.116, 11.462], [3.657, 7.185, 13.417], [4.805, 9.402, 8.735], [7.857, 9.764, 5.866], [8.955, 3.477, 9.417], [2.793, 7.988, 12.24], [8.753, 5.523, 7.737], [1.642, 5.239, 5.324], [2.727, 1.876, 11.504], [5.622, 3.816, 6.059], [9.032, 7.354, 5.903], [8.516, 5.862, 6.173], [7.768, 1.446, 12.472], [4.952, 2.414, 6.408], [0.036, 0.498, 11.357], [9.152, 8.893, 6.331], [4.192, 6.049, 5.902], [2.104, 0.169, 5.258], [2.278, 7.878, 5.217], [9.487, 4.816, 5.312], [2.771, 2.065, 9.905], [0.711, 9.565, 11.668], [5.515, 5.344, 6.575], [2.284, 7.912, 8.299], [5.185, 9.648, 10.276], [2.138, 6.531, 7.477], [2.01, 1.713, 7.446], [8.916, 10.356, 8.936], [1.45, 8.178, 11.368], [0.242, 5.56, 10.999], [8.228, 4.003, 10.798], [3.814, 0.082, 8.326], [1.738, 9.137, 7.402], [0.135, 5.486, 9.388], [9.164, 0.63, 12.184], [6.084, 7.136, 10.067], [3.733, 0.666, 11.866], [5.196, 0.057, 11.597], [0.465, 4.179, 5.737], [3.65, 2.209, 5.46], [5.414, 9.593, 12.875], [7.28, 10.018, 24.739], [2.033, 3.007, 24.756], [7.862, 8.433, 20.573], [2.033, 10.012, 24.744], [4.476, 6.504, 24.805], [2.932, 7.872, 16.814], [5.905, 3.007, 23.265], [9.72, 3.011, 24.802], [7.28, 3.014, 24.732], [0.66, 10.012, 23.272], [9.722, 6.514, 24.796], [0.527, 1.037, 19.347], [0.985, 4.501, 18.849], [1.753, 8.316, 18.622], [8.523, 0.955, 19.202], [4.684, 2.888, 19.385], [7.604, 4.695, 20.513], [2.032, 6.514, 24.755], [4.476, 3.002, 24.8], [0.662, 3.014, 23.281], [1.866, 4.588, 20.684], [10.079, 10.445, 17.427], [10.045, 4.762, 22.987], [6.578, 8.538, 16.966], [2.069, 8.26, 22.792], [6.72, 8.713, 18.996], [6.437, 6.724, 16.339], [4.49, 9.083, 17.54], [7.317, 8.262, 22.787], [6.034, 5.002, 17.065], [10.043, 8.263, 22.981], [1.187, 6.534, 21.102], [2.072, 4.764, 22.799], [8.575, 8.262, 24.369], [3.324, 1.255, 24.378], [7.304, 1.54, 20.722], [3.217, 2.989, 20.723], [7.318, 4.77, 22.783], [4.81, 10.048, 19.393], [4.475, 10.004, 24.803], [8.504, 3.046, 21.036], [9.722, 10.012, 24.795], [8.572, 1.262, 24.366], [7.315, 1.263, 22.781], [8.579, 8.5, 16.68], [8.396, 6.612, 20.59], [10.044, 1.265, 22.982], [4.789, 1.255, 22.981], [5.936, 3.034, 21.15], [6.374, 4.153, 18.958], [4.794, 4.758, 22.99], [3.324, 8.254, 24.378], [6.872, 0.086, 16.545], [2.037, 8.386, 20.643], [8.572, 4.762, 24.37], [10.382, 8.299, 17.493], [5.906, 10.008, 23.27], [5.918, 1.267, 19.232], [4.632, 4.771, 15.592], [3.381, 10.032, 20.825], [2.068, 1.267, 22.793], [4.792, 8.256, 22.987], [0.844, 2.967, 21.237], [7.282, 6.513, 24.749], [8.963, 4.519, 18.957], [0.663, 6.513, 23.278], [5.911, 6.508, 23.275], [3.327, 4.755, 24.383], [2.096, 1.222, 20.624], [6.39, 10.023, 21.125], [1.181, 8.378, 16.076], [5.312, 7.192, 13.052], [5.882, 6.343, 20.985], [4.101, 3.89, 17.7], [9.819, 0.258, 18.91], [5.256, 6.453, 18.506], [8.01, 7.617, 10.52], [8.994, 3.56, 15.817], [2.833, 5.892, 16.898], [7.405, 1.25, 14.003], [3.486, 1.166, 19.016], [9.389, 3.666, 14.414], [10.136, 4.179, 16.773], [4.744, 6.47, 19.926], [8.527, 0.276, 15.539], [4.062, 7.832, 20.163], [3.331, 4.469, 16.4], [7.536, 8.178, 12.431], [0.928, 9.948, 21.238], [3.535, 7.801, 14.857], [3.747, 5.334, 20.136], [3.323, 5.636, 13.132], [9.58, 9.272, 19.514], [10.178, 4.887, 18.169], [7.671, 4.211, 16.245], [6.252, 8.384, 13.334], [6.747, 8.662, 14.688], [8.906, 2.104, 16.407], [10.179, 6.382, 17.888]]}, "structure_after_r2SCAN": {"cell_angstrom": [10.5, 10.5, 30.0], "elements": "Si O O Si O O O O O O O O O O Si O O O O Si O Si O Si O O O Si O O Si O Si Si O O O O O Si O O Si Si Si Si Si O O O O O O Si Si O O O Si Si Si Si O O O O O O Si Si O O O O Hf O O Hf Hf O O Hf O O O O O Hf Hf O O Hf Hf O O Hf O O O O O Hf O O O Hf Hf Hf O O Hf O O O Hf O O O O O O O O Hf O Hf Hf Hf Hf O O O O O O O O Hf Hf Hf Hf O O O O O P O Po P O O O O O P Po O P O O O O O O P O P O O O", "tags": "100111110011010010000000101011011001100100010100000110010011110011111001221221222221111112221121211121212221121212221122112211212111221212221111111111111111111111111111111", "positions_angstrom": [[5.61, 5.531, 9.817], [6.033, 1.217, 6.232], [3.886, 8.082, 8.548], [3.172, 4.664, 11.784], [1.145, 1.531, 11.788], [0.28, 6.987, 11.635], [10.102, 0.543, 9.756], [2.364, 3.297, 15.515], [4.447, 2.524, 7.958], [1.002, 2.716, 5.195], [3.377, 3.118, 12.15], [7.978, 2.841, 11.916], [8.086, 0.843, 7.917], [1.632, 7.977, 9.756], [3.244, 1.565, 8.488], [6.092, 9.52, 7.764], [1.634, 4.738, 11.243], [9.304, 9.105, 7.966], [6.905, 5.936, 5.96], [1.547, 9.244, 5.799], [5.449, 5.414, 8.211], [9.769, 4.477, 8.427], [0.288, 3.91, 7.327], [2.596, 6.413, 5.922], [6.455, 0.969, 11.552], [10.462, 9.365, 5.52], [7.961, 9.529, 10.037], [6.982, 0.121, 6.934], [4.248, 5.178, 10.62], [6.869, 4.671, 10.374], [2.14, 1.703, 5.81], [9.27, 5.01, 11.48], [3.623, 7.098, 13.372], [4.805, 9.402, 8.735], [7.857, 9.764, 5.866], [8.973, 3.449, 9.404], [2.75, 7.937, 12.224], [8.753, 5.523, 7.737], [1.642, 5.239, 5.324], [2.714, 1.813, 11.501], [5.622, 3.816, 6.059], [9.032, 7.354, 5.903], [8.516, 5.862, 6.173], [7.734, 1.366, 12.561], [4.952, 2.414, 6.408], [0.001, 0.464, 11.376], [9.152, 8.893, 6.331], [4.192, 6.049, 5.902], [2.104, 0.169, 5.258], [2.278, 7.878, 5.217], [9.487, 4.816, 5.312], [2.753, 2.045, 9.898], [0.653, 9.51, 11.631], [5.515, 5.344, 6.575], [2.284, 7.912, 8.299], [5.198, 9.599, 10.274], [2.138, 6.531, 7.477], [2.01, 1.713, 7.446], [8.899, 10.344, 8.948], [1.417, 8.136, 11.362], [0.254, 5.496, 10.995], [8.24, 3.917, 10.818], [3.814, 0.082, 8.326], [1.738, 9.137, 7.402], [0.103, 5.5, 9.382], [9.127, 0.567, 12.172], [6.158, 7.094, 10.007], [3.705, 0.588, 11.819], [5.19, 0.002, 11.614], [0.465, 4.179, 5.737], [3.65, 2.209, 5.46], [5.371, 9.517, 12.882], [7.231, 9.601, 24.617], [1.983, 2.59, 24.635], [7.88, 8.016, 20.525], [1.983, 9.594, 24.623], [4.427, 6.087, 24.684], [2.901, 7.505, 16.782], [5.856, 2.59, 23.143], [9.671, 2.594, 24.681], [7.231, 2.597, 24.611], [0.61, 9.595, 23.151], [9.672, 6.097, 24.675], [0.518, 0.601, 19.219], [0.908, 4.115, 18.727], [1.723, 7.89, 18.489], [8.511, 0.385, 19.203], [4.637, 2.492, 19.236], [7.54, 4.282, 20.394], [1.983, 6.097, 24.633], [4.427, 2.585, 24.679], [0.613, 2.596, 23.16], [1.82, 4.176, 20.574], [10.049, 10.053, 17.313], [9.996, 4.345, 22.865], [6.535, 8.107, 16.955], [2.019, 7.842, 22.671], [6.76, 8.238, 18.935], [6.601, 6.31, 16.253], [4.492, 8.679, 17.47], [7.268, 7.844, 22.666], [6.069, 4.6, 16.915], [9.994, 7.846, 22.859], [1.149, 6.121, 20.978], [2.022, 4.347, 22.678], [8.526, 7.845, 24.248], [3.275, 0.837, 24.256], [7.258, 1.132, 20.612], [3.18, 2.589, 20.582], [7.269, 4.352, 22.662], [4.788, 9.657, 19.337], [4.426, 9.587, 24.681], [8.467, 2.643, 20.838], [9.672, 9.595, 24.674], [8.522, 0.845, 24.245], [7.266, 0.846, 22.659], [8.56, 8.187, 16.487], [8.363, 6.199, 20.518], [9.995, 0.848, 22.861], [4.739, 0.838, 22.86], [5.897, 2.647, 21.008], [6.324, 3.752, 18.797], [4.745, 4.341, 22.868], [3.275, 7.837, 24.257], [6.792, -0.318, 16.589], [1.998, 7.965, 20.547], [8.523, 4.345, 24.248], [10.346, 7.89, 17.333], [5.857, 9.591, 23.149], [5.892, 0.875, 19.113], [4.68, 4.449, 15.423], [3.342, 9.612, 20.738], [2.019, 0.85, 22.671], [4.743, 7.839, 22.866], [0.806, 2.553, 21.098], [7.232, 6.096, 24.627], [8.862, 4.191, 18.75], [0.613, 6.096, 23.156], [5.862, 6.091, 23.154], [3.278, 4.338, 24.261], [2.065, 0.816, 20.523], [6.329, 9.607, 20.998], [1.18, 7.991, 15.945], [5.243, 7.104, 12.852], [5.821, 5.889, 20.818], [4.072, 3.456, 17.481], [9.828, -0.221, 18.826], [5.204, 6.069, 18.325], [8.008, 7.601, 10.583], [8.966, 3.026, 15.758], [2.847, 5.523, 16.711], [7.301, 0.962, 14.015], [3.459, 0.745, 18.922], [9.417, 2.854, 14.363], [10.118, 3.725, 16.625], [4.697, 6.048, 19.757], [8.436, -0.101, 15.598], [4.014, 7.402, 20.028], [3.362, 4.112, 16.199], [7.481, 8.144, 12.42], [0.876, 9.523, 21.107], [3.62, 7.661, 14.821], [3.692, 4.908, 19.918], [3.25, 5.561, 13.09], [9.638, 8.761, 19.344], [10.124, 4.488, 18.008], [7.671, 3.812, 15.979], [6.154, 8.264, 13.306], [6.602, 8.374, 14.682], [8.752, 1.689, 16.546], [10.15, 5.964, 17.63]]}, "run_times": ["melt and quench of 2 cells with the learned potential PET-MAD, 64 runs (171 atoms): 2,550 to 6,141 s each on 4 vCPUs (AMD EPYC, Intel Xeon).", "r²SCAN relaxation, 126 runs (171 atoms): 370 to 3,231 s each on 16 vCPUs (AMD EPYC, Intel Xeon).", "HSE06 single point, 4 runs (171 atoms): 713 to 1,000 s each on 16 vCPUs (AMD EPYC)."]}